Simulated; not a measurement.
{"formula": "Sr3ZnCoO6", "space_group": "C2/c", "property": "band gap", "method": {"name": "HSE06, without phonons or spin–orbit coupling", "program": "dft", "known_error": "In our tests on 44 magnetic insulators of 3d metals, HSE06 missed the measured gap, mostly an edge of absorption, by 0.7 eV on average, and was usually too wide."}, "notes": ["Excitations within a partly filled d shell can absorb light far below this gap.", "Coordinates of k are in the reciprocal axes of the conventional cell.", "The remaining notes are on the crystal's structure and ground state.", "The crystal's structure is within 0.1 Å of space group R-3c.", "r²SCAN+U can choose the wrong magnetic order, or give one to a crystal that really has none.", "With a U, an order of the d orbitals can distort a crystal far more than it really does."], "caution": "The crystal's structure or ground state is in some doubt; see the notes after the results.", "structure": {"cell": {"a": 9.019, "b": 9.495, "c": 6.632, "beta": 93.65}, "sites": [["Sr", "4e", 0, 0.1143, 0.25], ["Sr", "8f", 0.1827, 0.4318, 0.3858], ["Zn", "4e", 0, 0.7476, 0.25], ["Co", "4c", 0.25, 0.25, 0], ["O", "8f", 0.0702, 0.3442, 0.0441], ["O", "8f", 0.1321, 0.0929, 0.9143], ["O", "8f", 0.2231, 0.3151, 0.7237]], "relaxed_in": "r²SCAN+U (U = 2.3 eV on Co)", "starting_structure": "a measured one from the Crystallography Open Database"}, "values": {"band_gap_eV": 2.87, "gap_type": "indirect", "valence_top_at": "zone-boundary point k = (0.5, 0.5, −0.5)", "conduction_bottom_at": "Γ", "least_direct_gap_eV": 2.97, "least_direct_gap_at": "zone-boundary point k = (0.5, 0.5, −0.5)", "sizes_of_the_largest_moments_within_atomic_spheres_μB": {"Co": 1.03}}, "ground_state": {"method": "r²SCAN+U", "program": "dft", "energy_above_hull_meV_per_atom": 0, "band_gap_eV": 1.66, "magnetic_order": "antiferromagnetic", "kind_of_order_is_decided_in_this_method": false}, "notes_on_the_results": {"notes": ["The remaining notes are on the crystal's structure and ground state.", "The crystal's relaxation began in space group R-3c with 22 atoms in the primitive cell, and didn't keep that symmetry.", "One compound that might be among its lowest competing phases, Sr₅Co₄O₁₂ (from the Materials Project, space group P-3c1, with 126 atoms in its primitive cell), went uncalculated, so the energy above the hull may be too low.", "The magnetic order is undecided, since the lowest states are too close to rank with confidence."]}, "run_times": {"this_property": ["HSE06 single point with band energies (22 atoms, 30 k-points, bands at 3 k-points, spin-polarised): 12 min on 16 vCPUs (AMD EPYC)."]}}